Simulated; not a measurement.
{"formula": "ThAsS", "space_group": "P4/nmm", "property": "optical response and colour of a metal", "method": {"name": "r²SCAN", "program": "dft", "known_error": "In our tests on 21 metals, its reflectance near 633 nm missed the measured one by 4 percentage points in the median, but by 19 to 28 in copper, TiN and AuAl₂, and in an earlier test by 38 in VN."}, "notes": ["The spectrum is that of independent particles, without local fields or spin–orbit coupling. The free electrons' damping isn't calculated, but taken as 0.1 eV. The transitions between bands are smeared by 0.1 eV, and their lifetimes, which would smooth peaks and dips, are left out.", "A reflectance is a flat surface's at normal incidence, and the colour is that of its mirror reflection in daylight. They and ε are means over polarisations. The film is free-standing and has that mean ε, and the sunlight is AM1.5G. The sphere is far smaller than the wavelength, and a value for a range is a mean over photon energy. The dip is the lowest clear local minimum from 390 to 750 nm, and its place is only rough.", "The lowest plasmon is taken as the first energy at which ε₁ rises through zero with an ε₂ under 2, or under 5 if that zero is sharp. The strongest peak of energy loss can lie far higher. Over 8 eV ε₁ often grazes zero, so the plasmon can be many eV wide, and another zero could have counted. Its energy hasn't been tested against measurement."], "values": {"unscreened_plasma_energy_of_free_electrons_eV": 5.31, "least_unscreened_plasma_energy_over_polarisations_eV": 1.48, "polarisation_of_plasmon_and_onset": "across c", "lowest_plasmon_eV": 17.69, "interband_onset_eV": null, "reflectance_percent": {"450 nm": 30, "550 nm": 30, "633 nm": 42, "650 nm": 45}, "permittivity_at_633_nm": {"ε1": 1.8, "ε2": 5.1}, "dip_in_reflectance": {"wavelength_nm": 520, "reflectance_percent": 27}, "interband_ε2": {"0.5 eV": 17, "0.75 eV": 4.2, "1 eV": 4.3, "1.25 eV": 7.0, "1.5 eV": 6.2, "2 eV": 4.8, "3 eV": 7.7, "5 eV": 12}, "colour_CIELAB": {"L*": 63, "a*": 11, "b*": 2, "C*": 11}, "sunlight_absorbed_by_an_opaque_piece_percent": 50, "daylight_through_a_10_nm_film_percent": 61, "width_of_hyperbolic_range_eV": 1.06, "absorption_of_a_small_sphere_in_water_um2_per_um3": {"400 to 700 nm": 19, "700 to 1350 nm": 6.6}, "mean_interband_ε2_from_800_to_2500_nm": 6.4}, "structure": {"origin_choice": 2, "cell": {"a": 4.027, "c": 8.35}, "sites": [["Th", "2c", 0.25, 0.25, 0.2787], ["As", "2a", 0.75, 0.25, 0], ["S", "2c", 0.25, 0.25, 0.6321]], "relaxed_in": "r²SCAN", "starting_structure": "a calculated one from the Materials Project"}, "ground_state": {"method": "r²SCAN", "program": "dft", "energy_above_hull_meV_per_atom": 29, "magnetic_order": "none"}, "notes_on_the_results": {"notes": ["The free electrons' plasma energy is 5.31 eV (6.4 across c and 1.5 along c). The plasmon is given for light polarised across c, where the crystal conducts best. That polarisation's ε₁ first rises through zero at 2.23 eV, but with an ε₂ of 5.1 that is too damped to count as a plasmon. The lowest zero that is sharp, or has little loss, is the plasmon at 17.69 eV.", "Up to 8 eV, the mean ε₂ of the transitions between bands has local peaks of 7.2 at 1.3 eV and 12 at 5.1 eV. For light polarised across c, the ε₂ of the transitions between bands is already over 1 at 0.3 eV, the lowest energy that is looked at, so no onset is given. A clear window, in which it stays under 1 just above the plasmon, is looked for only where the plasmon lies under 5 eV.", "At 633 nm, by axis, ε is −2.8 + 5.4i across c and 11 + 4.5i along c. Depending on the polarisation, it reflects 47% across c and 31% along c, a contrast of 16 points.", "Between 0.5 and 5 eV, a small sphere of it in water absorbs with its most prominent peak at 1.94 eV, where its cross-section for each volume is 27 μm² per μm³ and ε is −3.1 + 5.4i for the polarisation that absorbs most. By 5 eV that cross-section has risen further, to 33. The sphere's plasmon needs ε₁ near −3.5 and a small ε₂.", "From 0.72 eV to 1.78 eV the crystal is hyperbolic: ε₁ is negative for one polarisation and positive for another, and in both larger in size than ε₂. The loss matters least at 0.88 eV, where ε is −45 + 10i across c and 8.7 + 1.9i along c. Its lower end is set by the positive ε₁, and just beyond it ε is 3.3 + 3.5i along c. Its upper end is set by the negative ε₁, and just beyond it ε is −5.7 + 5.8i across c."]}, "run_times": {"this_property": ["r²SCAN single point with independent-particle optics (6 atoms, 432 k-points, 63 empty bands): 15 min on 4 vCPUs (AMD EPYC)."]}}